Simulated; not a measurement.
{"formula": "Ca2PI", "space_group": "R-3m", "property": "spin–orbit splittings at the band edges", "method": {"name": "r²SCAN with spin–orbit coupling", "program": "dft", "known_error": "In our tests on 11 semiconductors with no atom heavier than tellurium, r²SCAN's split-off energies were typically 5% under the measured ones (in Carrier and Wei, arXiv:cond-mat/0403409), while its gaps are usually too narrow, and its spin splittings have had only one test against measurement (Sakano et al., arXiv:1205.3005)."}, "notes": ["The bands, and so the gap, were made self-consistent with spin–orbit coupling, with no atom moved.", "The crystal has an inversion, which with time reversal keeps every level twofold, so no band's spins are split.", "Coordinates of k are in the reciprocal axes of the conventional cell.", "The remaining notes are on the crystal's structure and ground state.", "The gap in r²SCAN+rVV10 is typically 20 to 30% too narrow, by our tests."], "caution": "The crystal's structure or ground state is in some doubt; see the notes after the results.", "values": {"r²SCAN_gap_without_the_coupling_eV": 1.93, "r²SCAN_gap_with_the_coupling_eV": 1.89, "valence_top_at": "Γ", "conduction_bottom_at": "zone-boundary point k = (0, 0.5, 1)", "valence_spin_splitting_meV": 0, "valence_spin_splitting_coefficient_α_eV_Å": 0, "conduction_spin_splitting_meV": 0, "conduction_spin_splitting_coefficient_α_eV_Å": 0}, "structure": {"cell": {"a": 4.28, "c": 22.096}, "sites": [["Ca", "6c", 0, 0, 0.2697], ["P", "3a", 0, 0, 0], ["I", "3b", 0, 0, 0.5]], "relaxed_in": "r²SCAN+rVV10", "starting_structure": "a measured one from the Crystallography Open Database"}, "ground_state": {"method": "r²SCAN+rVV10", "program": "dft", "energy_above_hull_meV_per_atom": 0, "magnetic_order": "none"}, "notes_on_the_results": {"notes": ["Without the coupling, neither edge is a threefold level that lies clear of the other bands, so no split-off energy is given.", "The remaining notes are on the crystal's structure and ground state.", "Learned potentials relaxed some other structures of this formula and put them higher, and DFT didn't calculate them, so one may still be lower."]}, "run_times": {"this_property": ["r²SCAN single point, 2 runs (4 atoms): 4 s (81 k-points) and 6 s (392 k-points) on 4 vCPUs (AMD EPYC).", "r²SCAN single point with band energies, 2 runs (4 atoms, 81 k-points): 6 s (bands at 8 k-points) and 9 s (bands at 68 k-points) on 4 vCPUs (AMD EPYC).", "r²SCAN+SOC single point with band energies (4 atoms, 81 k-points, with a search for the band edges over many further k-points): 5 s on 16 vCPUs (AMD EPYC).", "Together these used 3.0 vCPU-minutes."]}}